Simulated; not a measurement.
{"formula": "CaFe2O4", "space_group": "Pnma", "property": "phonon spectrum", "method": {"name": "harmonic phonons by finite displacements in r²SCAN+U", "program": "The DFT code for the forces and phonopy 4.13 for the interpolation, with our own scripts for the force constants and sums", "known_error": "In our tests of r²SCAN on magnetic insulators, mostly with a U, the highest optical frequency at Γ, without any longitudinal shift, was typically 1% from the measured one and at worst 35% (17 crystals), and the entropy, which lacks the spins' part, up to 22% too low (4)."}, "notes": ["The force constants are from frozen waves at 10 distinct wavevectors, on a superlattice that is at least 12 Å across.", "The LO–TO splitting is from Born charges and ε∞ found by perturbation theory with PBEsol+U, on the crystal as relaxed in PBEsol+U, with a U of 3.5 eV on Fe, so the longitudinal modes and the highest frequency are less sure than the rest.", "The sums over the modes are given whether or not the crystal survives to each temperature, and leave out anharmonicity, thermal expansion and the spins' part.", "The forces are those of its calculated ferrimagnetic order at 0 K.", "An instability between the calculated wavevectors could be missed, as could a weak one to a uniform strain.", "The Debye temperature is that of a Debye spectrum with the same mean frequency, and can lie far from the usual one, which rests on the sound waves.", "The dispersion's lines are in the reciprocal axes of the conventional cell, and run from Γ up to the wave that doubles the primitive cell. A point with * is interpolated, which is least sure for the lowest branches, and can make a real mode imaginary. At ζ = 0 the longitudinal modes have their shift for that direction.", "Wavevectors q are in the reciprocal axes of the conventional cell.", "The remaining notes are on the crystal's structure and ground state.", "In our tests on oxides, the gap in r²SCAN with a U missed measured ones by 0.5 eV on average, and was about as often too wide as too narrow.", "r²SCAN+U can choose the wrong magnetic order, or give one to a crystal that really has none."], "structure": {"cell": {"a": 9.228, "b": 3.021, "c": 10.714}, "sites": [["Ca", "4c", 0.2437, 0.25, 0.1545], ["Fe", "4c", 0.0664, 0.25, 0.3877], ["Fe", "4c", 0.082, 0.25, 0.895], ["O", "4c", 0.0822, 0.25, 0.5737], ["O", "4c", 0.2927, 0.25, 0.8367], ["O", "4c", 0.3803, 0.25, 0.5244], ["O", "4c", 0.4759, 0.25, 0.2825]], "relaxed_in": "r²SCAN+U (U = 2.5 eV on Fe)", "starting_structure": "a calculated one from the Materials Project"}, "values": {"has_imaginary_modes": false, "highest_frequency_cm-1": 651, "optical_frequencies_at_gamma_cm-1": [97, 118, 119, 120, 121, 124, 124, 130, 142, 149, 152, 161, 164, 166, 169, 172, 173, 179, 187, 206, 219, 221, 226, 254, 254, 265, 268, 275, 287, 287, 293, 296, 297, 301, 306, 306, 308, 308, 315, 316, 319, 329, 336, 345, 346, 346, 351, 368, 368, 373, 377, 378, 380, 390, 390, 398, 398, 402, 410, 411, 412, 416, 435, 438, 450, 451, 455, 469, 513, 521, 536, 552, 578, 584, 585, 598, 613, 625, 629, 640, 646], "frequencies_at_zone_boundary_cm-1": {"q = (0, 0, 1/2)": [65, 65, 66, 66, 115, 115, 122, 122, 131, 131, 144, 144, 148, 148, 150, 150, 162, 162, 166, 166, 171, 171, 215, 215, 232, 232, 249, 249, 274, 274, 281, 281, 294, 294, 296, 296, 300, 300, 309, 309, 314, 314, 315, 315, 340, 340, 348, 348, 364, 364, 365, 365, 377, 377, 390, 390, 391, 391, 403, 403, 406, 406, 414, 414, 424, 424, 446, 446, 465, 465, 517, 517, 541, 541, 580, 580, 591, 591, 612, 612, 633, 633, 649, 649], "q = (1/2, 0, 0)": [71, 71, 76, 76, 114, 114, 130, 130, 130, 130, 135, 135, 145, 145, 150, 150, 165, 165, 170, 170, 183, 183, 212, 212, 238, 238, 249, 249, 258, 258, 269, 269, 286, 286, 295, 295, 302, 302, 312, 312, 319, 319, 324, 324, 331, 331, 339, 339, 364, 364, 374, 374, 377, 377, 384, 384, 396, 396, 400, 400, 414, 414, 419, 419, 437, 437, 439, 439, 478, 478, 498, 498, 551, 551, 571, 571, 603, 603, 604, 604, 627, 627, 643, 643], "q = (1/2, 0, 1/2)": [87, 87, 95, 95, 96, 96, 101, 101, 133, 133, 145, 145, 166, 166, 167, 167, 169, 169, 170, 170, 179, 179, 200, 200, 214, 214, 230, 230, 264, 264, 264, 264, 296, 296, 302, 302, 304, 304, 307, 307, 328, 328, 330, 330, 331, 331, 337, 337, 372, 372, 374, 374, 379, 379, 388, 388, 388, 388, 405, 405, 409, 409, 413, 413, 432, 432, 441, 441, 482, 482, 498, 498, 550, 550, 569, 569, 601, 601, 604, 604, 637, 637, 641, 641], "q = (0, 1/2, 1/2)": [147, 147, 156, 156, 165, 165, 170, 170, 196, 196, 196, 196, 202, 202, 212, 212, 224, 224, 229, 229, 242, 242, 248, 248, 269, 269, 293, 293, 297, 297, 299, 299, 309, 309, 321, 321, 330, 330, 332, 332, 339, 339, 350, 350, 371, 371, 371, 371, 380, 380, 381, 381, 406, 406, 407, 407, 413, 413, 415, 415, 431, 431, 444, 444, 484, 484, 484, 484, 496, 496, 496, 496, 519, 519, 524, 524, 568, 568, 574, 574, 591, 591, 592, 592], "q = (0, 1/2, 0)": [148, 148, 155, 155, 167, 167, 171, 171, 192, 192, 192, 192, 201, 201, 214, 214, 227, 227, 231, 231, 244, 244, 250, 250, 270, 270, 284, 284, 298, 298, 307, 307, 308, 308, 317, 317, 330, 330, 331, 331, 344, 344, 346, 346, 368, 368, 371, 371, 375, 375, 385, 385, 404, 404, 410, 410, 417, 417, 421, 421, 439, 439, 450, 450, 450, 450, 471, 471, 491, 491, 511, 511, 527, 527, 536, 536, 564, 564, 571, 571, 590, 590, 593, 593], "q = (1/2, 1/2, 1/2)": [153, 153, 153, 153, 163, 163, 163, 163, 197, 197, 197, 197, 214, 214, 214, 214, 222, 222, 222, 222, 247, 247, 247, 247, 282, 282, 282, 282, 300, 300, 300, 300, 312, 312, 312, 312, 329, 329, 329, 329, 346, 346, 346, 346, 368, 368, 368, 368, 379, 379, 379, 379, 408, 408, 408, 408, 422, 422, 422, 422, 439, 439, 439, 439, 471, 471, 471, 471, 507, 507, 507, 507, 515, 515, 515, 515, 572, 572, 572, 572, 591, 591, 591, 591], "q = (1/2, 1/2, 0)": [154, 154, 154, 154, 165, 165, 165, 165, 189, 189, 189, 189, 212, 212, 212, 212, 228, 228, 228, 228, 250, 250, 250, 250, 281, 281, 281, 281, 298, 298, 298, 298, 312, 312, 312, 312, 327, 327, 327, 327, 348, 348, 348, 348, 369, 369, 369, 369, 377, 377, 377, 377, 406, 406, 406, 406, 428, 428, 428, 428, 442, 442, 442, 442, 460, 460, 460, 460, 497, 497, 497, 497, 533, 533, 533, 533, 568, 568, 568, 568, 592, 592, 592, 592]}, "dispersion_cm-1": {"(ζ, 0, 0)": {"ζ = 0": [0, 0, 0, 97, 118, 119, 120, 121, 124, 125, 130, 142, 149, 152, 161, 164, 166, 169, 172, 173, 179, 187, 206, 219, 221, 226, 254, 265, 268, 275, 287, 287, 287, 293, 296, 297, 301, 306, 308, 308, 314, 315, 316, 319, 329, 336, 346, 346, 346, 351, 368, 373, 377, 378, 380, 390, 390, 398, 398, 399, 402, 410, 412, 416, 435, 438, 450, 451, 455, 462, 513, 521, 535, 552, 576, 578, 584, 585, 598, 613, 626, 629, 640, 646], "ζ = 1/4*": [37, 39, 70, 93, 108, 112, 118, 124, 125, 127, 132, 143, 148, 149, 157, 161, 167, 168, 172, 173, 187, 193, 200, 205, 230, 236, 246, 260, 262, 263, 278, 285, 286, 294, 296, 297, 300, 304, 305, 311, 314, 318, 322, 325, 326, 328, 342, 347, 349, 365, 370, 376, 376, 378, 381, 387, 392, 398, 399, 402, 408, 412, 416, 420, 430, 435, 444, 449, 462, 474, 507, 509, 542, 553, 573, 575, 588, 596, 603, 610, 626, 629, 641, 645], "ζ = 1/2": [71, 71, 76, 76, 114, 114, 130, 130, 130, 130, 135, 135, 145, 145, 150, 150, 165, 165, 170, 170, 183, 183, 212, 212, 238, 238, 249, 249, 258, 258, 269, 269, 286, 286, 295, 295, 302, 302, 312, 312, 319, 319, 324, 324, 331, 331, 339, 339, 364, 364, 374, 374, 377, 377, 384, 384, 396, 396, 400, 400, 414, 414, 419, 419, 437, 437, 439, 439, 478, 478, 498, 498, 551, 551, 571, 571, 603, 603, 604, 604, 627, 627, 643, 643]}, "(0, ζ, 0)": {"ζ = 0": [0, 0, 0, 97, 118, 119, 120, 121, 124, 127, 130, 142, 149, 152, 161, 164, 166, 172, 173, 174, 179, 187, 206, 219, 221, 226, 254, 254, 265, 268, 275, 287, 287, 296, 297, 301, 306, 306, 308, 308, 315, 316, 318, 329, 336, 339, 345, 346, 351, 368, 368, 373, 377, 378, 380, 390, 390, 398, 398, 401, 410, 411, 412, 416, 435, 438, 450, 451, 455, 469, 513, 521, 536, 552, 578, 584, 584, 585, 598, 613, 625, 629, 640, 646], "ζ = 1/4*": [108, 112, 137, 143, 143, 157, 159, 165, 165, 178, 180, 186, 193, 194, 197, 202, 214, 214, 230, 238, 239, 248, 248, 253, 254, 257, 263, 265, 273, 276, 278, 284, 288, 289, 294, 296, 299, 301, 306, 315, 320, 327, 328, 348, 348, 353, 368, 372, 376, 377, 379, 380, 382, 391, 392, 394, 397, 414, 414, 421, 422, 423, 424, 434, 437, 448, 455, 476, 479, 482, 509, 518, 529, 534, 551, 557, 579, 580, 580, 600, 605, 606, 613, 617], "ζ = 1/2": [148, 148, 155, 155, 167, 167, 171, 171, 192, 192, 192, 192, 201, 201, 214, 214, 227, 227, 231, 231, 244, 244, 250, 250, 270, 270, 284, 284, 298, 298, 307, 307, 308, 308, 317, 317, 330, 330, 331, 331, 344, 344, 346, 346, 368, 368, 371, 371, 375, 375, 385, 385, 404, 404, 410, 410, 417, 417, 421, 421, 439, 439, 450, 450, 450, 450, 471, 471, 491, 491, 511, 511, 527, 527, 536, 536, 564, 564, 571, 571, 590, 590, 593, 593]}, "(0, 0, ζ)": {"ζ = 0": [0, 0, 0, 97, 118, 119, 120, 121, 124, 124, 130, 142, 149, 152, 161, 164, 166, 169, 173, 173, 179, 187, 206, 219, 221, 229, 254, 254, 268, 275, 278, 287, 287, 293, 296, 297, 301, 306, 306, 308, 308, 315, 316, 319, 329, 345, 346, 346, 351, 366, 368, 368, 377, 378, 380, 390, 390, 398, 398, 402, 410, 411, 412, 416, 421, 438, 439, 451, 455, 469, 513, 521, 536, 542, 578, 583, 584, 598, 598, 613, 625, 635, 640, 646], "ζ = 1/4*": [34, 34, 62, 89, 95, 111, 121, 128, 131, 131, 141, 144, 145, 151, 159, 161, 163, 166, 170, 173, 174, 180, 198, 212, 233, 237, 249, 254, 262, 279, 281, 287, 292, 293, 294, 297, 299, 302, 306, 311, 313, 314, 314, 317, 333, 345, 346, 350, 352, 366, 366, 370, 374, 380, 383, 388, 391, 395, 401, 404, 406, 412, 415, 416, 416, 433, 441, 450, 459, 468, 514, 520, 537, 543, 578, 582, 586, 596, 605, 612, 628, 636, 642, 650], "ζ = 1/2": [65, 65, 66, 66, 115, 115, 122, 122, 131, 131, 144, 144, 148, 148, 150, 150, 162, 162, 166, 166, 171, 171, 215, 215, 232, 232, 249, 249, 274, 274, 281, 281, 294, 294, 296, 296, 300, 300, 309, 309, 314, 314, 315, 315, 340, 340, 348, 348, 364, 364, 365, 365, 377, 377, 390, 390, 391, 391, 403, 403, 406, 406, 414, 414, 424, 424, 446, 446, 465, 465, 517, 517, 541, 541, 580, 580, 591, 591, 612, 612, 633, 633, 649, 649]}}, "density_of_states": {"bin_width_cm-1": 40, "percent_of_modes": [0, 1, 2, 7, 9, 8, 9, 11, 9, 11, 11, 5, 4, 3, 7, 4, 0]}, "mean_frequency_cm-1": 343, "mean_frequency_by_element_cm-1": {"Ca": 239, "Fe": 244, "O": 419}, "debye_temperature_of_the_mean_frequency_K": 658, "widest_gap_cm-1": 0, "zero_point_energy_meV_per_atom": 63.8, "vibrational_free_energy_meV_per_atom": {"50 K": 64, "100 K": 63, "200 K": 56, "298 K": 41, "600 K": -40, "1000 K": -204}, "vibrational_entropy_J_per_K_mol_atoms": {"50 K": 0.5, "100 K": 3.0, "200 K": 10.7, "298 K": 17.7, "600 K": 33.0, "1000 K": 45.2}, "isochoric_heat_capacity_J_per_K_mol_atoms": {"50 K": 1.5, "100 K": 6.7, "200 K": 15.5, "298 K": 19.6, "600 K": 23.4, "1000 K": 24.4}, "isochoric_specific_heat_at_298_K_J_per_g_K": 0.637, "mean_on_site_force_constant_N_per_m": {"Ca": 151, "Fe": 232, "O": 178}, "rms_displacement_along_one_axis_at_298_K_Å": {"Ca": 0.071, "Fe": 0.063, "O": 0.07}, "rms_displacement_along_one_axis_at_0_K_Å": {"Ca": 0.045, "Fe": 0.038, "O": 0.053}, "rms_displacement_by_axis_at_298_K_Å": {"Ca": {"a": 0.072, "b": 0.064, "c": 0.075}, "Fe": {"a": 0.065, "b": 0.063, "c": 0.062}, "O": {"a": 0.071, "b": 0.068, "c": 0.07}}}, "measured": ["The measured heat capacity is 21.95 J/(K·mol of atoms), at 298 K (assessed by Robie and Hemingway, U.S. Geological Survey Bulletin 2131, 1995).", "The measured standard entropy is 20.77 J/(K·mol of atoms), at 298 K (assessed by Robie and Hemingway, U.S. Geological Survey Bulletin 2131, 1995).", "A measured heat capacity is at constant pressure, and so tends to lie above one at constant volume. It also includes any share of the spins and of the conduction electrons.", "A measured entropy includes any share of the spins and of the conduction electrons, and what expansion adds, which a value at a fixed volume leaves out.", "Measured: heat capacity 150.2 J/(mol K) (298 K).", "Measured: heat capacity 153.6 J/(mol K) (298 K).", "Measured: highest zone-centre phonon 661 cm⁻¹ (single crystal, 20 K, polarized Raman scattering).", "Measured: highest zone-centre phonon 654 cm⁻¹ (single crystal, 300 K, polarized Raman scattering).", "Measured: standard entropy 34.74 cal/(mol K), or 20.76 J/(K·mol of atoms) (298 K).", "Measured: standard entropy 145 J/(mol K), or 20.7 J/(K·mol of atoms) (298 K).", "Measured: standard entropy 145.18 J/(mol K) (298 K)."], "ground_state": {"method": "r²SCAN+U", "program": "dft", "energy_above_hull_meV_per_atom": 0, "magnetic_order": "ferrimagnetic"}, "notes_on_the_results": {"notes": ["The optical frequencies at Γ are without the shift of the longitudinal modes, which takes none above the highest.", "The zone's boundary is listed only where a wave doubles the cell. The softest mode there has 60% of its kinetic energy on Fe, 24% on O and 17% on Ca, and moves the atoms mostly along b. Fe moves furthest.", "The spectrum has no gap wider than 6 cm⁻¹.", "The remaining notes are on the crystal's structure and ground state.", "Its opposed Fe moments are equal, as in an antiferromagnet, and it counts as ferrimagnetic only because no symmetry relates their sites."]}, "run_times": {"this_property": ["r²SCAN+U single point, 158 runs (spin-polarised): from 24 s (28 atoms, 96 k-points) to 5.4 min (112 atoms, 24 k-points) on 16 vCPUs, summing to 5.7 h.", "PBEsol+U single point (28 atoms, 32 k-points, spin-polarised): 23 s on 4 vCPUs (AMD EPYC).", "PBEsol+U single point (28 atoms, 132 k-points, spin-polarised): 20 s on 16 vCPUs (AMD EPYC).", "PBEsol+U relaxation (28 atoms, 32 k-points, spin-polarised, 5 steps): 14 s on 16 vCPUs (AMD EPYC).", "PBEsol+U single point with band energies, 2 runs (28 atoms, 132 k-points, spin-polarised): 23 s (bands at 16 k-points) and 38 s (bands at 76 k-points) on 16 vCPUs (AMD EPYC).", "PBEsol+U DFPT permittivity and Born charges with their ground state (28 atoms, 84 k-points, further k-points of its own for the field's response, spin-polarised): 3.1 min on 16 vCPUs (AMD EPYC).", "phonopy, phonon spectrum and thermal properties from given force constants (28 atoms): 6 s on 4 vCPUs (AMD EPYC).", "phonopy, phonon density of states from given force constants (28 atoms): 3 s on 4 vCPUs (AMD EPYC).", "phonopy, phonon dispersion from given force constants (28 atoms): 2 s on 4 vCPUs (AMD EPYC).", "Together these used 92 vCPU-hours."]}}